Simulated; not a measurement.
{"formula": "Cu4In", "space_group": "Imma", "property": "Bader charges", "method": {"name": "r²SCAN, with Bader's analysis of the density", "program": "our DFT code", "known_error": "In our tests on over 100 crystals, our DFT code's and VASP's mean charges of an element differed by 0.01 e in the median, and by about 0.3 e at most, in perchlorates, where our DFT code's match a calculation with all the electrons."}, "notes": ["A Bader charge is not an oxidation state: in a salt it's usually smaller, and in an alloy it also counts how the atoms share the space.", "Our own script averages the atoms' charges, and gives any maximum of the density on a bond between two like atoms of a non-metal or metalloid to those atoms.", "Electrons between the atoms, as in an electride, count as an atom's unless the density has a maximum there."], "values": {"mean_charges_e": {"Cu": -0.1, "In": 0.39}, "mean_basin_volumes_Å3": {"Cu": 12.7, "In": 16.4}}, "structure": {"cell": {"a": 4.064, "b": 5.287, "c": 12.509}, "sites": [["Cu", "4a", 0, 0, 0], ["Cu", "4e", 0, 0.25, 0.3848], ["Cu", "8h", 0, 0.0193, 0.1967], ["In", "4e", 0, 0.25, 0.6069]], "relaxed_in": "r²SCAN", "starting_structure": "a calculated one from the Alexandria database"}, "ground_state": {"method": "r²SCAN", "program": "our DFT code", "energy_above_hull_meV_per_atom": 42, "magnetic_order": "none"}, "run_times": {"this_property": ["Our DFT code, r²SCAN single point with Bader charges (10 atoms, 648 k-points): 52 s on 4 vCPUs (Intel Xeon)."]}}